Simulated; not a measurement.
{"formula": "Pb4Cu(SO4)2(OH)6", "space_group": "P-1", "property": "electronic permittivity and Born charges", "method": {"name": "HSE06 perturbation theory, with the ions held, on the structure from r²SCAN, in its magnetic order", "program": "dft", "known_error": "In our tests of HSE06 on 15 magnetic insulators, beside four in which it gave no value or didn't finish, the electronic permittivity was typically 6% from the measured one, and no crystal's mean error was much over 10%, except in two compounds of Eu, whose values were 20 and 51% too high, but no tested crystal was molecular or hydrogen-bonded."}, "notes": ["The indices and the reflectance, at normal incidence, hold well below the gap and above the vibrations, and the polarisability is by Clausius and Mossotti's relation. A single permittivity is a mean over directions, and the single index and the reflectance follow from the mean electronic permittivity. The principal indices are listed lowest first, and the birefringence is their spread.", "Tensors have x along a and y in the plane of a and b, and a Born tensor is that of the atom at its site's listed position, with a row for each direction of the field. An element's sites are numbered in the structure's order.", "The structure's stability wasn't tested in HSE06.", "The values leave out spin–orbit coupling.", "The remaining notes are on the crystal's structure and ground state.", "r²SCAN can choose the wrong magnetic order, or give one to a crystal that really has none."], "caution": "The crystal's structure or ground state is in some doubt; see the notes after the results.", "values": {"electronic_permittivity": 3.35, "refractive_index": 1.83, "principal_refractive_indices": [1.802, 1.834, 1.858], "birefringence": 0.056, "reflectance_below_the_gap": 0.086, "electronic_polarisability_Å3_per_formula_unit": 34.7, "electronic_permittivity_tensor": [[3.38, 0.07, -0.07], [0.07, 3.35, 0.02], [-0.07, 0.02, 3.33]], "born_charges_e": [{"site": "Pb1", "mean": 3.06, "tensor": [[2.9, 0.45, -0.17], [0.33, 3.19, 0.08], [-0.3, -0.03, 3.09]]}, {"site": "Pb2", "mean": 3.11, "tensor": [[3.0, -0.01, -0.16], [0.15, 3.06, 0.06], [-0.17, 0.11, 3.26]]}, {"site": "Cu", "mean": 1.99, "tensor": [[2.35, 0.4, -0.08], [-0.02, 1.68, 0.23], [0.15, 0.42, 1.93]]}, {"site": "H1", "mean": 0.56, "tensor": [[0.44, -0.3, -0.04], [-0.26, 0.97, 0.1], [-0.05, 0.12, 0.25]]}, {"site": "H2", "mean": 0.35, "tensor": [[0.43, -0.06, 0.08], [-0.08, 0.38, -0.17], [0.07, -0.19, 0.25]]}, {"site": "H3", "mean": 0.46, "tensor": [[0.32, -0.01, 0.07], [-0.03, 0.25, -0.02], [0.04, -0.02, 0.81]]}, {"site": "S", "mean": 3.78, "tensor": [[4.23, 0.2, -0.36], [0.45, 3.81, -0.43], [-0.11, -0.42, 3.31]]}, {"site": "O1", "mean": -1.81, "tensor": [[-1.89, -0.12, 0.34], [-0.19, -1.14, 0.36], [0.25, 0.23, -2.41]]}, {"site": "O2", "mean": -1.71, "tensor": [[-1.89, 0.68, 0.22], [0.5, -2.0, -0.16], [0.07, -0.18, -1.23]]}, {"site": "O3", "mean": -1.88, "tensor": [[-1.53, -0.55, 0.39], [-0.55, -2.59, 0.23], [0.34, 0.28, -1.51]]}, {"site": "O4", "mean": -1.81, "tensor": [[-2.53, -0.19, -0.55], [-0.29, -1.3, 0.11], [-0.46, 0.11, -1.61]]}, {"site": "O5", "mean": -1.72, "tensor": [[-1.64, -0.28, 0.01], [-0.17, -1.44, 0.01], [0.01, 0.17, -2.08]]}, {"site": "O6", "mean": -1.63, "tensor": [[-1.7, 0.26, -0.05], [0.18, -1.94, -0.13], [-0.07, -0.27, -1.26]]}, {"site": "O7", "mean": -1.76, "tensor": [[-1.31, -0.26, 0.25], [-0.04, -2.1, -0.14], [0.3, -0.12, -1.85]]}]}, "measured": ["Measured: refractive index 1.871 (chenite, single crystal, at 589 nm, least principal value).", "Measured: refractive index 1.927 (chenite, single crystal, at 589 nm, greatest principal value)."], "structure": {"cell": {"a": 5.816, "b": 7.984, "c": 7.993, "alpha": 112.09, "beta": 97.54, "gamma": 100.16}, "sites": [["Pb", "2i", 0.3699, 0.2549, 0.4885], ["Pb", "2i", 0.4424, 0.7288, 0.9538], ["Cu", "1a", 0, 0, 0], ["H", "2i", 0.157, 0.3432, 0.1953], ["H", "2i", 0.1809, 0.5898, 0.551], ["H", "2i", 0.2178, 0.919, 0.7504], ["S", "2i", 0.0606, 0.7366, 0.2779], ["O", "2i", 0.0836, 0.8085, 0.483], ["O", "2i", 0.1692, 0.5757, 0.2165], ["O", "2i", 0.1906, 0.8847, 0.2301], ["O", "2i", 0.1968, 0.317, 0.8104], ["O", "2i", 0.2102, 0.2312, 0.1861], ["O", "2i", 0.2751, 0.9565, 0.8821], ["O", "2i", 0.3227, 0.564, 0.6041]], "relaxed_in": "r²SCAN", "starting_structure": "a measured one from the Crystallography Open Database"}, "ground_state": {"method": "r²SCAN", "program": "dft", "energy_above_hull_meV_per_atom": 0, "magnetic_order": "ferromagnetic", "kind_of_order_is_decided_in_this_method": false}, "notes_on_the_results": {"notes": ["The remaining notes are on the crystal's structure and ground state.", "The magnetic order is undecided, since the lowest states are too close to rank with confidence.", "Without a U, the gap in r²SCAN of a compound with moments on an open d shell can be several times too narrow."]}, "run_times": {"this_property": ["HSE06 single point (27 atoms, 18 k-points, spin-polarised): 42 s on 16 vCPUs (AMD EPYC).", "HSE06 DFPT permittivity and Born charges with their ground state (27 atoms, 18 k-points, further k-points of its own for the field's response, spin-polarised): 5.3 min on 32 vCPUs (AMD EPYC).", "Together these used 3.0 vCPU-hours."]}}